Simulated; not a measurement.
{"formula": "Ba3Ge4", "space_group": "Cmmm", "property": "orbital make-up of the electronic states", "method": {"name": "r²SCAN, with Löwdin's projections of the states", "program": "our DFT code", "known_error": "In our tests on 61 crystals, our DFT code and VASP agreed within 0.05 eV on a centre and 1 point on a share nine times in ten, but another choice of orbitals often changes a share by 10 to 60% of itself, and typically moves a centre by 0.1 eV, or by 0.3 for an early metal's d and 0.7 for a metal's p."}, "notes": ["Our DFT code projects the states on free atoms' orbitals, made orthogonal by Löwdin's method, and our own script averages over energy, so counts and shares are approximate.", "A shell's centre is the mean energy of the middle 80% of its filled states, over all its element's atoms, and its marks are the means around their 10% and 90% points. Its count includes its share of the bonds, so a formally empty shell has one too.", "Energies are from the valence-band top, and states are counted down to −17 eV. A shell may have gaps between its marks, so its centre is a mean and needn't be a level. Weight in a distant band can pull a mark far out, and the centre too.", "The shares of the highest filled and the lowest empty state are means over any states that are degenerate with them. Those within 0.3 eV can differ, since a flatter band nearby can outweigh that state.", "The rest of the states lies in shells that aren't named, such as most elements' outer s, or in no orbital, as between the atoms. Most metals' empty p shells aren't projected on, so their neighbours' counts and shares take in part of that weight.", "The empty d shell of Ba is projected on for the shares, and not for the counts.", "The d shell of Ba is wide enough to take in part of the neighbours' states, so its weight in the filled states can be too high.", "These states are calculated without spin–orbit coupling, which would split Ba 5p."], "caution": "The crystal's structure or ground state is in some doubt; see the notes after the results.", "structure": {"cell": {"a": 11.826, "b": 12.288, "c": 12.175}, "sites": [["Ba", "4g", 0.1624, 0, 0], ["Ba", "4j", 0, 0.3419, 0.5], ["Ba", "4k", 0, 0, 0.3248], ["Ba", "4l", 0, 0.5, 0.1604], ["Ba", "8m", 0.25, 0.25, 0.2561], ["Ge", "8n", 0, 0.2071, 0.1385], ["Ge", "8o", 0.3023, 0, 0.3492], ["Ge", "8p", 0.1386, 0.2971, 0], ["Ge", "8q", 0.1952, 0.1036, 0.5]], "relaxed_in": "r²SCAN", "starting_structure": "a measured one from the Crystallography Open Database"}, "values": {"filled_shells": {"Ba 5p": {"electrons_per_atom": 6.0, "centre_eV": -13.98, "lower_mark_eV": -14.3, "upper_mark_eV": -13.5}, "Ge 4s": {"electrons_per_atom": 1.6, "centre_eV": -7.99, "lower_mark_eV": -11.2, "upper_mark_eV": -4.7}, "Ge 4p": {"electrons_per_atom": 3.3, "centre_eV": -2.31, "lower_mark_eV": -7.6, "upper_mark_eV": -0.5}}, "shares_within_0.3_eV_of_the_valence_band_top_percent": {"Ge 4p": 59, "Ba 5d": 36, "Ge 4s": 1, "the rest": 5}, "shares_within_0.3_eV_of_the_conduction_band_bottom_percent": {"Ba 5d": 48, "Ge 4p": 46, "Ge 4s": 2, "the rest": 5}, "shares_of_the_highest_filled_state_percent": {"Ge 4p": 57, "Ba 5d": 37, "the rest": 6}, "shares_of_the_lowest_empty_state_percent": {"Ba 5d": 47, "Ge 4p": 46, "Ge 4s": 1, "the rest": 5}}, "ground_state": {"method": "r²SCAN", "program": "our DFT code", "energy_above_hull_meV_per_atom": 0, "magnetic_order": "none"}, "notes_on_the_results": {"notes": ["The highest energy at which Ba 5p holds most of the states is −13.57 eV, and the next band begins 2.15 eV above that.", "The remaining notes are on the crystal's structure and ground state.", "In r²SCAN, a gap as narrow as this crystal's is often half the real one, or less."]}, "run_times": {"this_property": ["Our DFT code, r²SCAN single point with density of states, 2 runs (28 atoms, 48 k-points, 245-point k-mesh for the density of states): 1.7 to 1.9 min each on 16 vCPUs (AMD EPYC).", "Of these, the runs added for the analysis of the shells (methods run: r²SCAN) used 28 vCPU-minutes.", "Of these, the runs added for the analysis of the band edges (methods run: r²SCAN) used 31 vCPU-minutes.", "A calculation may also rest on runs that weren't added for it."]}}